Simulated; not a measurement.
{"material": "amorphous Al₀.₉Hf₀.₁O₁.₅₅ on monolayer MoTe₂", "family": "amorphous insulators on monolayer channels", "design": {"channel": "MoTe2", "host": "Al", "guest": "Hf", "share": 0.1, "nitrogen": 0}, "what": "one periodic stack of amorphous Al₀.₉Hf₀.₁O₁.₅₅ and monolayer MoTe₂, with two interfaces", "formula": "Al58Hf6Mo12H8O103Te24", "method": "A stack is periodic, with one perfect trigonal prismatic sheet of 12 formula units between the two faces of a film of the insulator. The film was melted and quenched alone by the learned potential PET-MAD, with every mass set to 25 u, and four hydrogens on each face, which extra anions balance (two H₂O in an oxide). Restraints kept it within 21 Å, the anions apart, and each hydrogen on an anion near its face. That potential, with D3's dispersion, laid the sheet on the film and set the stack's height. Then r²SCAN+rVV10 relaxed its atoms for up to about eight steps at Γ, and r²SCAN at one other k-point lined up the sheet and the film's middle by the potentials at their atoms. The insulator's edges are medians over 6 cells of the glass alone, which PET-MAD quenched and r²SCAN relaxed. They are from PBE0 with 1/ε∞ of exact exchange, in one snapshot of PET-MAD's zero-point and 300 K vibrations. The sheet is cut from the 2H crystal, as r²SCAN+rVV10 relaxes that. Its edges are the free sheet's in HSE06, each moved as spin–orbit coupling moves r²SCAN's. The code is our DFT code, but for the crystal, the spin–orbit shifts and the glass's ε∞, which are VASP's.", "check_against_measurements": {"summary": "This method failed its check, against 20 barriers for holes by photoemission on MoS₂ and WS₂ of one or more layers. A change of insulator was 1.31 eV off (root mean square), where 0.5 was allowed and predicting no change gives 1.28. The values were 1.0 eV off, and the worst, one each of TiO₂ and ZnO, 2.5 eV. Three changes of channel on silica were 0.95 eV off, against 0.57. Six conduction edges by internal photoemission were from 0.4 eV too low to 1.4 eV too high. These figures are from before hydrogen was tethered to the anions in the melt. The channel's gap, which the barrier for electrons subtracts, is unchecked, as are the density, the permittivity and the bonds.", "properties": {}}, "caveats": ["The barriers rest on the dipoles of the film's faces, which the potential and the assumed amount of hydrogen set, and the standard errors leave that out. The potential feels no long-range field, and nothing keeps a film unpolarised. So a stack's barriers are for the film's middle, between faces whose own can differ by 2 eV. An insulator that is grown on a sheet may meet it quite differently, and its screening of the sheet's gap isn't included.", "A stack has a gap if r²SCAN gives it over 0.3 eV at its one k-point. The others are averaged in, and the mean is unsound if they are the majority.", "By our own rule, a cell is partly crystallised if its cations' strongest Bragg peak is over half a perfect crystal's. Glassy ones have 0.15 to 0.4 of it, and some lie between.", "The hybrid's gaps of these glasses can miss those of real films by about 2 eV either way. Silica's is 9.9 eV against a measured 8.9 (Afanas'ev and Stesmans, 2000).", "The quick quench leaves defects in some films, such as molecules of water, or silicon with under four anions."], "this_stack": {"electron_barrier_ev": 1.147, "hole_barrier_ev": 4.587, "r2scan_gap_at_one_k_point_ev": 1.521}, "mean_of_all_stacks": {"electron_barrier_ev": 1.473, "hole_barrier_ev": 4.26, "percent_with_a_gap": 100.0}, "partly_crystallised": false, "strongest_bragg_peak_of_the_cations": 0.164, "closest_pair_across_without_hydrogen": {"atoms": "Te–O", "angstrom": 3.08}, "hydrogens_on_no_anion": 0, "oxygens_with_two_or_more_hydrogens": 0, "quench_ps": 14.7, "structure_from_learned_potential": {"lattice_angstrom": [[12.271, 0.0, 0.0], [-6.135, 10.627, 0.0], [0.0, 0.0, 27.461]], "sites_fractional": [["Mo", 0.1498, 0.6509, 0.0633], ["Te", 0.8168, 0.3195, 0.9982], ["Te", 0.8178, 0.3186, 0.1289], ["Mo", 0.3164, 0.9849, 0.0633], ["Te", 0.9822, 0.6509, 0.9983], ["Te", 0.9843, 0.6518, 0.1293], ["Mo", 0.1488, 0.15, 0.0621], ["Te", 0.8129, 0.8139, 0.0002], ["Te", 0.8159, 0.8178, 0.1296], ["Mo", 0.3159, 0.485, 0.0628], ["Te", 0.9814, 0.1502, 0.9973], ["Te", 0.9846, 0.1518, 0.1283], ["Mo", 0.4837, 0.8193, 0.0628], ["Te", 0.1498, 0.4846, 0.9972], ["Te", 0.1508, 0.4849, 0.1288], ["Mo", 0.4821, 0.3174, 0.0632], ["Te", 0.1484, 0.9821, 0.9974], ["Te", 0.1504, 0.986, 0.1285], ["Mo", 0.647, 0.65, 0.0649], ["Te", 0.3165, 0.3183, 0.9972], ["Te", 0.3138, 0.3161, 0.1273], ["Mo", 0.8161, 0.9844, 0.0639], ["Te", 0.4838, 0.6515, 0.9979], ["Te", 0.4804, 0.6528, 0.1285], ["Mo", 0.6506, 0.1524, 0.0635], ["Te", 0.3162, 0.8179, 0.9978], ["Te", 0.3165, 0.8181, 0.1286], ["Mo", 0.8168, 0.4854, 0.0642], ["Te", 0.4837, 0.1516, 0.9979], ["Te", 0.4826, 0.1514, 0.1286], ["Mo", 0.983, 0.8176, 0.064], ["Te", 0.65, 0.4855, 0.9989], ["Te", 0.6478, 0.483, 0.1296], ["Mo", 0.984, 0.3188, 0.0632], ["Te", 0.6513, 0.9857, 0.9979], ["Te", 0.6497, 0.985, 0.1287], ["O", 0.102, 0.5103, 0.7346], ["Al", 0.9336, 0.5283, 0.6131], ["Al", 0.5459, 0.7311, 0.7473], ["O", 0.3157, 0.8049, 0.3952], ["O", 0.0942, 0.4693, 0.3349], ["Al", 0.0319, 0.0025, 0.4722], ["Al", 0.2095, 0.3505, 0.4316], ["O", 0.7054, 0.7781, 0.736], ["Hf", 0.8051, 0.8954, 0.5765], ["Al", 0.305, 0.6804, 0.5139], ["Al", 0.0343, 0.7153, 0.3346], ["Al", 0.3688, 0.7344, 0.6769], ["O", 0.7557, 0.938, 0.6471], ["Al", 0.3888, 0.3905, 0.3628], ["O", 0.1546, 0.9307, 0.8551], ["O", 0.8559, 0.153, 0.6038], ["O", 0.8605, 0.2947, 0.8787], ["Al", 0.1469, 0.3709, 0.3055], ["O", 0.3309, 0.7494, 0.7369], ["O", 0.1841, 0.0534, 0.4332], ["O", 0.8876, 0.4597, 0.5527], ["O", 0.8138, 0.1851, 0.4724], ["Al", 0.0001, 0.1388, 0.7889], ["Al", 0.2546, 0.0454, 0.6197], ["O", 0.3364, 0.4719, 0.879], ["O", 0.857, 0.6044, 0.3257], ["O", 0.5058, 0.7299, 0.3727], ["O", 0.9802, 0.093, 0.4367], ["O", 0.99, 0.416, 0.6327], ["Al", 0.6953, 0.0911, 0.4222], ["Al", 0.4212, 0.9018, 0.7665], ["O", 0.3123, 0.4171, 0.3121], ["O", 0.3295, 0.6562, 0.289], ["Al", 0.9845, 0.2959, 0.5958], ["O", 0.8619, 0.4093, 0.3711], ["O", 0.1057, 0.1611, 0.7389], ["O", 0.7311, 0.7259, 0.6308], ["O", 0.2041, 0.2478, 0.3817], ["Al", 0.1662, 0.3749, 0.5329], ["O", 0.2852, 0.9085, 0.4648], ["O", 0.1656, 0.6694, 0.4855], ["O", 0.7959, 0.1831, 0.3728], ["Al", 0.2152, 0.2455, 0.6286], ["O", 0.9307, 0.8847, 0.707], ["O", 0.404, 0.257, 0.3669], ["O", 0.488, 0.9045, 0.3069], ["Al", 0.5137, 0.6167, 0.4041], ["O", 0.8148, 0.64, 0.7578], ["Al", 0.0502, 0.8482, 0.558], ["O", 0.2975, 0.2001, 0.589], ["Al", 0.1299, 0.8547, 0.7948], ["Al", 0.4558, 0.1868, 0.3241], ["O", 0.9622, 0.7152, 0.5155], ["O", 0.4798, 0.6394, 0.7961], ["O", 0.1315, 0.9817, 0.5177], ["Hf", 0.7906, 0.6848, 0.4795], ["Al", 0.9024, 0.5294, 0.4138], ["Al", 0.4268, 0.9003, 0.4491], ["O", 0.1818, 0.9726, 0.7463], ["O", 0.4411, 0.7722, 0.4751], ["O", 0.2564, 0.4008, 0.7758], ["Hf", 0.2146, 0.0808, 0.3617], ["Al", 0.781, 0.8296, 0.6786], ["O", 0.9766, 0.8607, 0.8032], ["O", 0.5662, 0.4775, 0.6619], ["O", 0.0577, 0.3243, 0.4122], ["Al", 0.852, 0.7952, 0.762], ["O", 0.9797, 0.5893, 0.6755], ["Hf", 0.6637, 0.226, 0.7339], ["Al", 0.8582, 0.0711, 0.4753], ["O", 0.5901, 0.0252, 0.6087], ["Al", 0.0829, 0.0174, 0.711], ["O", 0.7224, 0.1115, 0.7024], ["Al", 0.7307, 0.0666, 0.6406], ["O", 0.0448, 0.6668, 0.3972], ["Al", 0.1843, 0.7582, 0.4316], ["O", 0.5653, 0.3465, 0.5843], ["Al", 0.443, 0.5122, 0.6584], ["Al", 0.0903, 0.5337, 0.6735], ["O", 0.5245, 0.0161, 0.4987], ["O", 0.6153, 0.2577, 0.3213], ["O", 0.7959, 0.768, 0.3557], ["O", 0.0264, 0.0346, 0.3535], ["O", 0.365, 0.4718, 0.4137], ["O", 0.4019, 0.4705, 0.2159], ["Al", 0.7111, 0.2677, 0.368], ["O", 0.4719, 0.0639, 0.752], ["O", 0.5638, 0.8896, 0.7582], ["O", 0.5285, 0.6758, 0.2741], ["Al", 0.2702, 0.0375, 0.4812], ["O", 0.2997, 0.3634, 0.6754], ["O", 0.5824, 0.2087, 0.6654], ["O", 0.5639, 0.5271, 0.3649], ["Al", 0.4208, 0.9313, 0.3555], ["O", 0.9094, 0.002, 0.5183], ["Al", 0.2376, 0.7742, 0.6056], ["Al", 0.4701, 0.0482, 0.6399], ["O", 0.931, 0.4783, 0.4685], ["O", 0.9911, 0.282, 0.7942], ["Al", 0.522, 0.9337, 0.5541], ["Al", 0.7203, 0.4121, 0.5537], ["Al", 0.962, 0.3352, 0.3652], ["O", 0.3589, 0.0333, 0.3501], ["O", 0.4689, 0.5489, 0.5961], ["O", 0.4054, 0.0717, 0.5855], ["O", 0.1343, 0.3037, 0.5952], ["O", 0.2143, 0.5632, 0.8162], ["Al", 0.942, 0.8777, 0.3758], ["Al", 0.0333, 0.171, 0.3794], ["O", 0.148, 0.0882, 0.6543], ["Al", 0.4319, 0.2152, 0.5615], ["O", 0.3563, 0.8018, 0.5596], ["O", 0.3427, 0.0558, 0.6717], ["Al", 0.8665, 0.3319, 0.5034], ["O", 0.9279, 0.9009, 0.9045], ["Al", 0.3442, 0.5286, 0.8216], ["O", 0.1787, 0.4597, 0.2512], ["Al", 0.6072, 0.8182, 0.4792], ["O", 0.6955, 0.2795, 0.5205], ["Al", 0.1256, 0.4245, 0.7794], ["O", 0.6319, 0.8817, 0.5408], ["O", 0.3228, 0.1521, 0.2843], ["Hf", 0.6378, 0.577, 0.5891], ["O", 0.6995, 0.5253, 0.5224], ["Al", 0.3584, 0.5364, 0.2632], ["Al", 0.3439, 0.0889, 0.733], ["O", 0.0088, 0.2378, 0.3252], ["O", 0.3682, 0.2351, 0.7475], ["O", 0.2, 0.2964, 0.4897], ["Al", 0.6318, 0.3785, 0.6536], ["Al", 0.5694, 0.1754, 0.4834], ["Al", 0.4784, 0.7617, 0.3147], ["O", 0.7242, 0.4026, 0.7081], ["O", 0.8517, 0.0185, 0.7713], ["O", 0.0773, 0.6517, 0.5812], ["O", 0.5351, 0.9899, 0.4037], ["O", 0.6236, 0.6906, 0.4537], ["O", 0.0008, 0.3355, 0.5331], ["O", 0.2827, 0.8468, 0.8031], ["Al", 0.7323, 0.6098, 0.3629], ["O", 0.062, 0.688, 0.777], ["Al", 0.2682, 0.2919, 0.7369], ["O", 0.2616, 0.5333, 0.5309], ["O", 0.7122, 0.1414, 0.7934], ["O", 0.3832, 0.8721, 0.6503], ["O", 0.7122, 0.96, 0.4475], ["O", 0.4221, 0.1729, 0.4979], ["O", 0.0984, 0.6757, 0.2882], ["O", 0.7275, 0.7354, 0.5387], ["O", 0.6403, 0.2178, 0.4264], ["O", 0.2295, 0.641, 0.6452], ["Al", 0.1663, 0.5838, 0.2882], ["O", 0.1757, 0.8834, 0.6005], ["O", 0.461, 0.6581, 0.6893], ["Hf", 0.8903, 0.5438, 0.7421], ["O", 0.0587, 0.1108, 0.8403], ["O", 0.0765, 0.8683, 0.352], ["O", 0.9288, 0.8525, 0.4424], ["Al", 0.0252, 0.963, 0.8551], ["O", 0.7683, 0.4911, 0.6154], ["O", 0.7854, 0.5755, 0.4198], ["Al", 0.7194, 0.0249, 0.7581], ["Al", 0.8485, 0.274, 0.8174], ["Al", 0.2031, 0.6791, 0.7798], ["O", 0.8258, 0.3756, 0.7789], ["Al", 0.015, 0.5987, 0.5185], ["O", 0.9523, 0.8833, 0.591], ["H", 0.6036, 0.6733, 0.2815], ["H", 0.4909, 0.5064, 0.212], ["H", 0.8466, 0.5266, 0.3127], ["H", 0.3223, 0.2193, 0.2663], ["H", 0.9328, 0.3017, 0.8951], ["H", 0.2291, 0.9586, 0.8742], ["H", 0.3814, 0.4293, 0.8872], ["H", 0.8834, 0.945, 0.9117]]}, "structure_after_r2scan": {"lattice_angstrom": [[12.271, 0.0, 0.0], [-6.135, 10.627, 0.0], [0.0, 0.0, 27.461]], "sites_fractional": [["Mo", 0.078, 0.6716, 0.059], ["Te", 0.7448, 0.3376, 0.9934], ["Te", 0.7455, 0.3389, 0.1246], ["Mo", 0.2461, 0.0052, 0.0594], ["Te", 0.913, 0.6718, 0.9927], ["Te", 0.9122, 0.6712, 0.1247], ["Mo", 0.077, 0.1706, 0.0591], ["Te", 0.7436, 0.8385, 0.995], ["Te", 0.745, 0.8382, 0.1246], ["Mo", 0.2455, 0.5046, 0.0596], ["Te", 0.9111, 0.1709, 0.9937], ["Te", 0.9118, 0.1719, 0.1251], ["Mo", 0.4117, 0.8372, 0.0594], ["Te", 0.0787, 0.5043, 0.9939], ["Te", 0.078, 0.5049, 0.1247], ["Mo", 0.4093, 0.3363, 0.0592], ["Te", 0.079, 0.0045, 0.9939], ["Te", 0.078, 0.0041, 0.1245], ["Mo", 0.5763, 0.6719, 0.0594], ["Te", 0.2432, 0.3372, 0.9937], ["Te", 0.2424, 0.3358, 0.1249], ["Mo", 0.745, 0.0063, 0.0597], ["Te", 0.4105, 0.6709, 0.9935], ["Te", 0.4108, 0.6711, 0.1256], ["Mo", 0.5777, 0.1722, 0.0594], ["Te", 0.2458, 0.8384, 0.9939], ["Te", 0.2449, 0.8375, 0.1248], ["Mo", 0.7479, 0.5057, 0.0584], ["Te", 0.4113, 0.1715, 0.9936], ["Te", 0.4112, 0.1719, 0.1252], ["Mo", 0.9116, 0.8366, 0.059], ["Te", 0.5774, 0.5048, 0.994], ["Te", 0.5809, 0.5048, 0.1226], ["Mo", 0.9111, 0.3374, 0.0592], ["Te", 0.5781, 0.0052, 0.9941], ["Te", 0.5778, 0.0052, 0.1251], ["O", 0.1024, 0.4901, 0.7349], ["Al", 0.9513, 0.5273, 0.6138], ["Al", 0.5643, 0.7284, 0.7478], ["O", 0.332, 0.8028, 0.3959], ["O", 0.1044, 0.465, 0.3342], ["Al", 0.0508, 0.0028, 0.4735], ["Al", 0.2266, 0.3508, 0.432], ["O", 0.7222, 0.771, 0.7361], ["Hf", 0.822, 0.8945, 0.5772], ["Al", 0.3213, 0.6785, 0.515], ["Al", 0.0508, 0.7147, 0.3355], ["Al", 0.3839, 0.7303, 0.6789], ["O", 0.7721, 0.9357, 0.6479], ["Al", 0.4022, 0.3881, 0.3623], ["O", 0.1546, 0.913, 0.8591], ["O", 0.8703, 0.1487, 0.6031], ["O", 0.8608, 0.2969, 0.8801], ["Al", 0.1596, 0.3687, 0.3042], ["O", 0.346, 0.7457, 0.7391], ["O", 0.2018, 0.0524, 0.4347], ["O", 0.9046, 0.458, 0.5533], ["O", 0.8303, 0.1835, 0.4729], ["Al", 0.0127, 0.1301, 0.7939], ["Al", 0.2696, 0.0419, 0.6219], ["O", 0.3612, 0.4683, 0.8785], ["O", 0.8735, 0.6047, 0.3263], ["O", 0.526, 0.7306, 0.3729], ["O", 0.9977, 0.092, 0.4375], ["O", 0.0039, 0.4111, 0.6328], ["Al", 0.7112, 0.088, 0.4228], ["Al", 0.44, 0.9007, 0.7674], ["O", 0.3242, 0.4135, 0.3119], ["O", 0.3422, 0.6501, 0.2937], ["Al", 0.9998, 0.2918, 0.596], ["O", 0.876, 0.4059, 0.3721], ["O", 0.1221, 0.155, 0.7442], ["O", 0.7468, 0.7238, 0.6312], ["O", 0.2215, 0.2462, 0.3831], ["Al", 0.1836, 0.3732, 0.534], ["O", 0.3017, 0.9058, 0.4659], ["O", 0.1823, 0.6666, 0.486], ["O", 0.8113, 0.1804, 0.3735], ["Al", 0.2304, 0.2418, 0.6305], ["O", 0.9476, 0.8789, 0.7068], ["O", 0.4213, 0.2568, 0.3671], ["O", 0.5042, 0.9017, 0.3072], ["Al", 0.5308, 0.6152, 0.4039], ["O", 0.833, 0.6303, 0.7566], ["Al", 0.0666, 0.8457, 0.5593], ["O", 0.3136, 0.197, 0.5913], ["Al", 0.1463, 0.8527, 0.7972], ["Al", 0.4704, 0.1835, 0.3248], ["O", 0.9785, 0.7129, 0.5169], ["O", 0.4956, 0.6377, 0.7964], ["O", 0.1486, 0.9797, 0.5193], ["Hf", 0.8073, 0.683, 0.4798], ["Al", 0.918, 0.527, 0.4142], ["Al", 0.443, 0.8978, 0.4497], ["O", 0.2015, 0.9708, 0.7485], ["O", 0.4572, 0.7701, 0.4762], ["O", 0.2705, 0.3968, 0.7774], ["Hf", 0.2311, 0.0788, 0.3623], ["Al", 0.7988, 0.8275, 0.679], ["O", 0.995, 0.8564, 0.7999], ["O", 0.5832, 0.4732, 0.6635], ["O", 0.0744, 0.3235, 0.4126], ["Al", 0.8675, 0.7839, 0.7612], ["O", 0.9993, 0.5877, 0.6757], ["Hf", 0.6828, 0.2244, 0.7351], ["Al", 0.8757, 0.0702, 0.476], ["O", 0.6052, 0.0223, 0.6096], ["Al", 0.0985, 0.0126, 0.7147], ["O", 0.7397, 0.1101, 0.7022], ["Al", 0.7464, 0.0635, 0.6409], ["O", 0.0604, 0.6646, 0.3979], ["Al", 0.2004, 0.7558, 0.432], ["O", 0.583, 0.3428, 0.5854], ["Al", 0.4597, 0.5075, 0.6599], ["Al", 0.105, 0.5261, 0.6744], ["O", 0.5414, 0.014, 0.4995], ["O", 0.6295, 0.2518, 0.3216], ["O", 0.8134, 0.7672, 0.3589], ["O", 0.0438, 0.0333, 0.3547], ["O", 0.3811, 0.4718, 0.4134], ["O", 0.4059, 0.4613, 0.2155], ["Al", 0.7259, 0.2646, 0.3686], ["O", 0.4902, 0.0618, 0.7527], ["O", 0.5811, 0.8868, 0.7573], ["O", 0.5383, 0.6736, 0.2718], ["Al", 0.2867, 0.0345, 0.4824], ["O", 0.3146, 0.3598, 0.6774], ["O", 0.5973, 0.2058, 0.6669], ["O", 0.5803, 0.5251, 0.3652], ["Al", 0.4375, 0.9283, 0.356], ["O", 0.9278, 0.0025, 0.5195], ["Al", 0.254, 0.7709, 0.6073], ["Al", 0.4857, 0.045, 0.6416], ["O", 0.9471, 0.4768, 0.4691], ["O", 0.0058, 0.2752, 0.7993], ["Al", 0.5379, 0.9309, 0.5549], ["Al", 0.7374, 0.4105, 0.5543], ["Al", 0.977, 0.3325, 0.3654], ["O", 0.3763, 0.0316, 0.3527], ["O", 0.4854, 0.5433, 0.5976], ["O", 0.4205, 0.0684, 0.5871], ["O", 0.1498, 0.2995, 0.5961], ["O", 0.2299, 0.5594, 0.8167], ["Al", 0.9598, 0.8774, 0.3776], ["Al", 0.051, 0.1702, 0.38], ["O", 0.1644, 0.0861, 0.6575], ["Al", 0.4477, 0.2118, 0.5631], ["O", 0.3728, 0.7998, 0.5608], ["O", 0.3584, 0.0514, 0.6733], ["Al", 0.8838, 0.3306, 0.5038], ["O", 0.8876, 0.832, 0.8893], ["Al", 0.3614, 0.5255, 0.8222], ["O", 0.1924, 0.4613, 0.2511], ["Al", 0.6237, 0.8157, 0.4796], ["O", 0.7132, 0.278, 0.521], ["Al", 0.1375, 0.418, 0.7817], ["O", 0.6477, 0.8788, 0.5415], ["O", 0.3328, 0.1432, 0.2866], ["Hf", 0.6555, 0.5748, 0.5897], ["O", 0.7166, 0.5235, 0.5229], ["Al", 0.3704, 0.5338, 0.2622], ["Al", 0.3621, 0.087, 0.7344], ["O", 0.0248, 0.2351, 0.326], ["O", 0.3861, 0.2335, 0.7478], ["O", 0.2184, 0.2968, 0.4902], ["Al", 0.6506, 0.376, 0.6544], ["Al", 0.5861, 0.1735, 0.4844], ["Al", 0.4942, 0.7585, 0.3148], ["O", 0.7505, 0.3992, 0.7063], ["O", 0.8682, 0.0163, 0.7703], ["O", 0.0958, 0.6487, 0.5816], ["O", 0.5518, 0.986, 0.4043], ["O", 0.6395, 0.6878, 0.4544], ["O", 0.0181, 0.3335, 0.5335], ["O", 0.3042, 0.8485, 0.8058], ["Al", 0.748, 0.6086, 0.3634], ["O", 0.083, 0.6858, 0.779], ["Al", 0.283, 0.2874, 0.7394], ["O", 0.2776, 0.532, 0.5332], ["O", 0.7277, 0.137, 0.7935], ["O", 0.3989, 0.8681, 0.6521], ["O", 0.7297, 0.9581, 0.4486], ["O", 0.4386, 0.1703, 0.4994], ["O", 0.1152, 0.6764, 0.2891], ["O", 0.7459, 0.7347, 0.539], ["O", 0.6546, 0.2138, 0.4269], ["O", 0.2449, 0.637, 0.6472], ["Al", 0.1803, 0.582, 0.2886], ["O", 0.1911, 0.8797, 0.6023], ["O", 0.4773, 0.6549, 0.6902], ["Hf", 0.9135, 0.5378, 0.7431], ["O", 0.0542, 0.0876, 0.8463], ["O", 0.0942, 0.8673, 0.354], ["O", 0.9471, 0.852, 0.4444], ["Al", 0.0176, 0.9363, 0.8572], ["O", 0.786, 0.4915, 0.6156], ["O", 0.8011, 0.5728, 0.4205], ["Al", 0.7367, 0.0231, 0.7577], ["Al", 0.8616, 0.2689, 0.82], ["Al", 0.2256, 0.6834, 0.785], ["O", 0.841, 0.3705, 0.7806], ["Al", 0.0319, 0.5969, 0.5191], ["O", 0.9683, 0.8812, 0.5919], ["H", 0.6186, 0.6806, 0.2665], ["H", 0.493, 0.4964, 0.207], ["H", 0.8616, 0.5309, 0.3091], ["H", 0.3272, 0.201, 0.2643], ["H", 0.8747, 0.2531, 0.9062], ["H", 0.2201, 0.9339, 0.8826], ["H", 0.4359, 0.4794, 0.8941], ["H", 0.8445, 0.8583, 0.9113]]}, "definitions": "The barrier for holes is the channel's valence edge less the insulator's, and that for electrons is the insulator's conduction edge less the channel's. By our own rule, the glass's valence edge passes over one filled level for every 20 anions, which in oxides usually puts it 0.2 to 0.7 eV under the highest, and with nitrogen can put it further. Its conduction edge passes over up to as many empty levels that are spread over fewer than ten atoms.", "run_times": ["r²SCAN and HSE06 on the channel in our DFT code, 2 runs (3 to 12 atoms): 17 to 235 s each on 16 vCPUs (AMD EPYC, Intel Xeon).", "melt, quench and vibrations of the glass with PET-MAD, 6 runs (120 atoms): 1,011 to 3,952 s each on 4 vCPUs (AMD EPYC, Intel Xeon).", "r²SCAN relaxation of the glass in our DFT code, 6 runs (120 atoms): 106 to 282 s each on 16 vCPUs (AMD EPYC, Intel Xeon).", "levels of the glass in our DFT code, once with HSE06 and twice with dielectric-dependent PBE0, 6 runs (120 atoms): 231 to 403 s each on 16 vCPUs (AMD EPYC, Intel Xeon).", "melt and quench of the film with PET-MAD, 16 runs (175 atoms): 2,437 to 3,177 s each on 4 vCPUs (AMD EPYC).", "relaxation of the sheet on the film with PET-MAD and D3, 16 runs (211 atoms): 517 to 1,259 s each on 4 vCPUs (AMD EPYC).", "r²SCAN+rVV10 relaxation of the stack in our DFT code, 16 runs (211 atoms): 103 to 193 s each on 16 vCPUs (AMD EPYC, Intel Xeon)."]}